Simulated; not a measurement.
{"formula": "Cu2CmO4", "space_group": "I4_1/a", "property": "orbital make-up of the electronic states", "method": {"name": "r²SCAN+U (U = 3 eV on Cu), with Löwdin's projections of the states", "program": "our DFT code", "known_error": "In our tests on eleven compounds of Cr to Ni, VASP's U, which acts on other orbitals than our DFT code's, gave the d states 1 to 9 points more of the valence edge, in one made the lowest empty state another band's, and moved the d states' centre up by up to 0.4 eV and the anion's p down by up to 0.6 in the five where those were compared, while another choice of orbitals often changes a share by 10 to 60% of itself."}, "notes": ["Our DFT code projects the states on free atoms' orbitals, made orthogonal by Löwdin's method, and our own script averages over energy, so counts and shares are approximate.", "A shell's centre is the mean energy of the middle 80% of its filled states, over all its element's atoms, and its marks are the means around their 10% and 90% points. Its count includes its share of the bonds, so a formally empty shell has one too.", "What a shell has below the lowest energy that is counted, as in the 2s bands of N, O and F, is left out, so its count can be short.", "Energies are from the valence-band top, and states are counted down to −12 eV. A shell may have gaps between its marks, so its centre is a mean and needn't be a level. Weight in a distant band can pull a mark far out, and the centre too.", "The U lowers the filled states of the shell that it acts on and raises the empty ones, so these figures depend on its size.", "In reality the 5f states of Cm are much changed by spin–orbit coupling and by correlation, which are left out, so their figures are only a rough guide.", "The shares of the highest filled and the lowest empty state are means over any states that are degenerate with them. Those within 0.3 eV can differ, since a flatter band nearby can outweigh that state.", "The rest of the states lies in shells that aren't named, such as most elements' outer s, or in no orbital, as between the atoms. Most metals' empty p shells aren't projected on, so their neighbours' counts and shares take in part of that weight.", "The d shell of Cm is wide enough to take in part of the neighbours' states, so its weight in the filled states can be too high.", "The remaining notes are on the crystal's structure and ground state.", "Nearly all the compounds of Cm from which the hull is built are copies of like elements' compounds, so a missing competing phase is likelier than usual.", "The ground state's two gaps alone don't show whether spin–orbit coupling has inverted the bands.", "In our tests on ten oxides and oxychlorides of divalent Cu, the gap in r²SCAN with a U missed measured ones by 0.4 eV on average, and was from 1.0 too narrow to 0.4 too wide.", "With spin–orbit coupling a gap in r²SCAN+U is usually too narrow, unless the bands are inverted, so it needn't be nearer the real one than the gap without.", "r²SCAN+U can choose the wrong magnetic order, or give one to a crystal that really has none."], "caution": "The crystal's structure or ground state is in some doubt; see the notes after the results.", "values": {"filled_shells": {"Cu 3d": {"electrons_per_atom": 9.2, "centre_eV": -4.15, "lower_mark_eV": -6.0, "upper_mark_eV": -2.1}, "Cm 6d": {"electrons_per_atom": 1.2, "centre_eV": -3.51, "lower_mark_eV": -6.0, "upper_mark_eV": -1.1}, "Cm 5f": {"electrons_per_atom": 7.1, "centre_eV": -0.83, "lower_mark_eV": -2.2, "upper_mark_eV": -0.3}, "O 2p": {"electrons_per_atom": 4.9, "centre_eV": -3.07, "lower_mark_eV": -5.8, "upper_mark_eV": -0.9}}, "shares_within_0.3_eV_of_the_valence_band_top_percent": {"O 2p": 45, "Cm 5f": 40, "Cu 3d": 10, "Cm 6d": 2, "the rest": 2}, "shares_within_0.3_eV_of_the_conduction_band_bottom_percent": {"O 2p": 50, "Cu 3d": 37, "Cm 6d": 3, "Cm 5f": 3, "the rest": 6}, "shares_of_the_highest_filled_state_percent": {"O 2p": 50, "Cm 5f": 31, "Cu 3d": 14, "Cm 6d": 2, "the rest": 3}, "shares_of_the_lowest_empty_state_percent": {"O 2p": 47, "Cu 3d": 37, "Cm 5f": 6, "Cm 6d": 2, "the rest": 8}}, "structure": {"origin_choice": 2, "cell": {"a": 5.76, "c": 9.676}, "sites": [["Cu", "8c", 0, 0, 0], ["Cm", "4b", 0, 0.25, 0.625], ["O", "16f", 0.1436, 0.0341, 0.8237]], "relaxed_in": "r²SCAN+U (U = 3 eV on Cu)", "starting_structure": "a guess, made by putting other elements into another crystal's structure, with its cell estimated from like compounds, by learned potentials and a fit to DFT's volumes"}, "ground_state": {"method": "r²SCAN+U", "program": "our DFT code", "energy_above_hull_meV_per_atom": 0, "magnetic_order": "antiferromagnetic", "kind_of_order_is_decided_in_this_method": false}, "notes_on_the_results": {"notes": ["The remaining notes are on the crystal's structure and ground state.", "The magnetic order is undecided, since the runs disagree on how the lowest states rank.", "In its magnetic order, a distortion strains the crystal by up to 2.1% and shifts atoms by up to 0.06 Å, which is averaged out in the structure that is given.", "The electrons with a U may settle in several states, and this is the lowest that a search found in this cell."]}, "run_times": {"this_property": ["Our DFT code, r²SCAN+U single point with density of states (14 atoms, 6×6×6 k-mesh, 12×12×12 k-mesh for the density of states, spin-polarised): 11 min on 16 vCPUs (Intel Xeon)."]}}